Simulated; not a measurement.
{"formula": "RhPt3In", "space_group": "Cmcm", "property": "relaxed structure and formation energy", "method": {"name": "r²SCAN", "program": "our DFT code", "known_error": "On alloys and other crystals with few anions or none in our tests, it missed measured formation enthalpies by 0.05 eV per atom and volumes by 1.5% on average. Its competing phases and elements may have used any of our builds. Put on one zero, their energies agreed within 0.13 meV per atom in nine of ten, but about one magnetic run in fifty ended in another state."}, "notes": ["A learned potential took the relaxation's first steps, and DFT finished it. No distortion of lower symmetry was looked for, except any that an order of spins or orbitals brings, so the crystal may be unstable against one.", "The values with spin–orbit coupling rest on a further run, with no atom moved and the spins started along c. All the others leave it out. In our tests on six compounds, our DFT code and VASP differed by 0.01 eV per atom on average in the coupling's effect on the formation energy.", "The hull is built from a list of measured and predicted phases of these elements, in the same method. Most of those were relaxed by a learned potential and then loosely by DFT, which in a few left the potential's cell as it was.", "In our tests the cohesive energies of 22 transition metals missed by 0.4 eV per atom on average, and a compound carries its elements' errors in proportion.", "The states at the Fermi level are averaged over about 0.1 eV.", "A label such as Pt1 counts that element's sites, in the structure's order.", "The formation energy is relative to fcc Rh, fcc Pt and tetragonal In.", "Our list of phases has no other structure of this formula, so none was compared.", "The magnetic orders were compared without spin–orbit coupling, which is strong on Rh, and can change which is lowest.", "r²SCAN can give a metal moments that are too large, or that the real one lacks, and can choose the wrong order."], "structure": {"cell": {"a": 3.957, "b": 19.992, "c": 3.981}, "sites": [["Rh", "4c", 0, 0.1505, 0.25], ["Pt", "4c", 0, 0.5514, 0.25], ["Pt", "4c", 0, 0.7492, 0.25], ["Pt", "4c", 0, 0.951, 0.25], ["In", "4c", 0, 0.3515, 0.25]], "relaxed_in": "r²SCAN", "before_relaxation": {"source": "a calculated one from the Alexandria database", "space_group": "Cmcm", "cell": {"a": 3.983, "b": 20.174, "c": 4.016}, "sites": [["Rh", "4c", 0, 0.1501, 0.25], ["Pt", "4c", 0, 0.5513, 0.25], ["Pt", "4c", 0, 0.7488, 0.25], ["Pt", "4c", 0, 0.9518, 0.25], ["In", "4c", 0, 0.3514, 0.25]]}}, "values": {"formation_energy_eV_per_atom": -0.287, "energy_above_hull_meV_per_atom": 59, "cohesive_energy_eV_per_atom": 5.26, "band_gap_eV": 0.0, "states_at_fermi_level_per_eV_per_atom": 0.7, "unenhanced_sommerfeld_coefficient_mJ_per_K2_per_mol_of_atoms": 1.65, "density_g_per_cm3": 16.93, "volume_Å3_per_atom": 15.75, "magnetic_order": "antiferromagnetic", "kind_of_order_is_decided_in_this_method": true, "net_moment_μB_per_formula_unit": 0.0, "formation_energy_with_spin_orbit_eV_per_atom": -0.272, "band_gap_with_spin_orbit_eV": 0.0, "states_at_fermi_level_with_spin_orbit_per_eV_per_atom": 0.79, "dimensions_of_bonding": 3, "is_polar": false, "nearest_neighbours_Å": {"Pt–In": 2.78, "Pt–Pt": 2.79, "Rh–Pt": 2.79}, "neighbours": {"Rh": "8 Pt at 2.79 to 2.84 Å and 4 In at 2.81 Å [cuboctahedron]", "Pt1": "2 In at 2.78 Å, 2 Rh at 2.80 Å and 8 Pt (4 at 2.81, 2 at 2.82 and 2 at 2.86 Å) [cuboctahedron]", "Pt2": "4 Rh (2 at 2.79 and 2 at 2.83 Å), 4 Pt at 2.81 Å and 4 In (2 at 2.83 and 2 at 2.85 Å) [cuboctahedron]", "Pt3": "8 Pt (2 at 2.79, 4 at 2.81 and 2 at 2.82 Å), 2 In at 2.81 Å and 2 Rh at 2.84 Å [cuboctahedron]", "In": "8 Pt at 2.78 to 2.85 Å and 4 Rh at 2.81 Å [cuboctahedron]"}, "shortest_distances_of_other_pairs_Å": {"Rh–Rh": 3.96, "In–In": 3.96}, "lowest_mixture_of_other_formulas": [{"formula": "Pt3In", "space_group": "Pm-3m", "share_of_atoms": 0.8, "formation_energy_eV_per_atom": -0.433, "structure_is_from": "the Materials Project"}, {"formula": "Rh", "share_of_atoms": 0.2}], "energy_above_that_mixture_meV_per_atom": 59}, "notes_on_the_results": {"notes": ["Spin–orbit coupling takes its largest spin moment from 0.50 to 0.33 μB."]}, "run_times": {"relaxation_and_ground_state": ["The learned potential PET-MAD, first guess at the structure, which DFT may not use (10 atoms): 16 s on 4 vCPUs (Intel Xeon).", "Our DFT code, r²SCAN single point, 7 runs (10 atoms): from 9 s (243 k-points, light settings) to 25 s (243 k-points, spin-polarised, light settings) on 4 vCPUs (AMD EPYC), summing to 2.0 min.", "Our DFT code, r²SCAN single point, 6 runs (spin-polarised): from 12 s (20 atoms, 100 k-points, light settings) to 82 s (20 atoms, 280 k-points) on 16 vCPUs, summing to 4.2 min.", "Our DFT code, r²SCAN relaxation, 2 runs (spin-polarised): 37 s (10 atoms, 240 k-points, 6 steps) and 60 s (20 atoms, 280 k-points, 4 steps) on 16 vCPUs (Intel Xeon).", "Our DFT code, r²SCAN single point, 2 runs (20 atoms, spin-polarised, light settings): 70 s (100 k-points) and 87 s (135 k-points) on 16 vCPUs (Intel Xeon).", "Our DFT code, r²SCAN single point with band energies (20 atoms, 280 k-points, bands at 168 k-points, spin-polarised): 76 s on 16 vCPUs (Intel Xeon).", "Our DFT code, r²SCAN single point with density of states (20 atoms, 50 k-points, 400-point k-mesh for the density of states, spin-polarised): 38 s on 16 vCPUs (Intel Xeon).", "Our DFT code, r²SCAN+SOC single point with density of states (20 atoms, 50 k-points, 400-point k-mesh for the density of states): 3.3 min on 16 vCPUs (Intel Xeon).", "Together these used 3.8 vCPU-hours."]}}